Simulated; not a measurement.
{"formula": "Ca3Au8In", "space_group": "R3m", "property": "relaxed structure and formation energy", "method": {"name": "r²SCAN", "program": "our DFT code", "known_error": "On alloys and other crystals with few anions or none in our tests, it missed measured formation enthalpies by 0.05 eV per atom and volumes by 1.5% on average. Its competing phases and elements may have used any of our builds. Put on one zero, their energies agreed within 0.13 meV per atom in nine of ten, but about one magnetic run in fifty ended in another state."}, "notes": ["A learned potential took the relaxation's first steps, and DFT finished it. No distortion of lower symmetry was looked for, except any that an order of spins or orbitals brings, so the crystal may be unstable against one.", "The values with spin–orbit coupling rest on a further run, with no atom moved. All the others leave it out. In our tests on six compounds, our DFT code and VASP differed by 0.01 eV per atom on average in the coupling's effect on the formation energy.", "The hull is built from a list of measured and predicted phases of these elements, in the same method. Most of those were relaxed by a learned potential and then loosely by DFT, which in a few left the potential's cell as it was.", "In our tests the cohesive energies of 22 transition metals missed by 0.4 eV per atom on average, and a compound carries its elements' errors in proportion.", "The states at the Fermi level are averaged over about 0.1 eV.", "A label such as Ca1 counts that element's sites, in the structure's order.", "The formation energy is relative to fcc Ca, fcc Au and tetragonal In.", "Our list of phases has no other structure of this formula, so none was compared."], "values": {"formation_energy_eV_per_atom": -0.562, "energy_above_hull_meV_per_atom": 93, "cohesive_energy_eV_per_atom": 3.56, "band_gap_eV": 0.0, "states_at_fermi_level_per_eV_per_atom": 0.42, "unenhanced_sommerfeld_coefficient_mJ_per_K2_per_mol_of_atoms": 0.99, "density_g_per_cm3": 12.01, "volume_Å3_per_atom": 20.87, "magnetic_order": "none", "formation_energy_with_spin_orbit_eV_per_atom": -0.58, "band_gap_with_spin_orbit_eV": 0.0, "states_at_fermi_level_with_spin_orbit_per_eV_per_atom": 0.45, "dimensions_of_bonding": 3, "is_polar": true, "nearest_neighbours_Å": {"Au–Au": 2.78, "Ca–Au": 3.16, "Au–In": 3.2}, "neighbours": {"Ca1": "12 Au (3 at 3.19, 3 at 3.26 and 6 at 3.40 Å), 3 In at 3.34 Å and 1 Ca at 3.58 Å", "Ca2": "12 Au (6 at 3.25, 3 at 3.29 and 3 at 3.31 Å) and 4 Ca (3 at 3.54 and 1 at 3.58 Å)", "Ca3": "12 Au (6 at 3.16, 3 at 3.33 and 3 at 3.47 Å), 1 In at 3.39 Å and 3 Ca at 3.54 Å", "Au1": "6 Au (3 at 2.83 and 3 at 2.84 Å), 3 In at 3.26 Å and 3 Ca at 3.26 Å [icosahedron]", "Au2": "6 Au (3 at 2.79 and 3 at 2.80 Å) and 6 Ca (3 at 3.29 and 3 at 3.33 Å) [icosahedron]", "Au3": "6 Au at 2.78 to 2.84 Å, 1 In at 3.20 Å and 5 Ca (2 at 3.25, 2 at 3.40 and 1 at 3.47 Å) [icosahedron]", "Au4": "6 Au at 2.78 to 2.83 Å, 4 Ca (2 at 3.16, 1 at 3.19 and 1 at 3.31 Å) and 2 In at 3.40 Å [icosahedron]", "In": "12 Au (3 at 3.20, 3 at 3.26 and 6 at 3.40 Å) and 4 Ca (3 at 3.34 and 1 at 3.39 Å)"}, "lowest_mixture_of_other_formulas": [{"formula": "Ca4Au10In3", "space_group": "Cmce", "share_of_atoms": 0.472, "formation_energy_eV_per_atom": -0.668, "structure_is_from": "the Materials Project"}, {"formula": "Ca2Au7", "space_group": "Cmcm", "share_of_atoms": 0.333, "formation_energy_eV_per_atom": -0.571, "structure_is_by_analogy": true}, {"formula": "CaAu2", "space_group": "Imma", "share_of_atoms": 0.194, "formation_energy_eV_per_atom": -0.763, "structure_is_from": "the Materials Project"}], "energy_above_that_mixture_meV_per_atom": 93}, "structure": {"cell": {"a": 5.6, "c": 27.66}, "sites": [["Ca", "3a", 0, 0, 0], ["Ca", "3a", 0, 0, 0.1293], ["Ca", "3a", 0, 0, 0.5144], ["Au", "3a", 0, 0, 0.3184], ["Au", "3a", 0, 0, 0.8186], ["Au", "9b", 0.1655, 0.8345, 0.4032], ["Au", "9b", 0.168, 0.832, 0.9007], ["In", "3a", 0, 0, 0.6369]], "relaxed_in": "r²SCAN", "before_relaxation": {"source": "a calculated one from the Alexandria database", "space_group": "R3m", "cell": {"a": 5.659, "c": 27.963}, "sites": [["Ca", "3a", 0, 0, 0], ["Ca", "3a", 0, 0, 0.1291], ["Ca", "3a", 0, 0, 0.5153], ["Au", "3a", 0, 0, 0.319], ["Au", "3a", 0, 0, 0.8192], ["Au", "9b", 0.1656, 0.8344, 0.4035], ["Au", "9b", 0.168, 0.832, 0.9013], ["In", "3a", 0, 0, 0.6373]]}}, "notes_on_the_results": {"notes": ["No lower state came from starting with parallel spins."]}, "run_times": {"relaxation_and_ground_state": ["The learned potential PET-MAD, first guess at the structure, which DFT may not use (12 atoms): 10 s on 4 vCPUs (Intel Xeon).", "Our DFT code, r²SCAN single point, 5 runs (12 atoms): from 24 s (196 k-points, light settings) to 97 s (196 k-points, spin-polarised, light settings) on 4 vCPUs (Intel Xeon), summing to 4.0 min.", "Our DFT code, r²SCAN relaxation, 2 runs (12 atoms): 30 s (392 k-points, 4 steps) and 31 s (196 k-points, 5 steps) on 16 vCPUs (Intel Xeon).", "Our DFT code, r²SCAN single point with band energies (12 atoms, 196 k-points, bands at 98 k-points): 33 s on 16 vCPUs (Intel Xeon).", "Our DFT code, r²SCAN single point with density of states (12 atoms, 108 k-points, 864-point k-mesh for the density of states): 26 s on 16 vCPUs (Intel Xeon).", "Our DFT code, r²SCAN+SOC single point with density of states (12 atoms, 108 k-points, 864-point k-mesh for the density of states): 62 s on 16 vCPUs (Intel Xeon).", "Together these used 65 vCPU-minutes."]}}